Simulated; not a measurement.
{"formula": "FeGa2Se4", "space_group": "I-4", "property": "magnetic ordering temperature, exchange couplings and magnons", "method": {"name": "r²SCAN fit to collinear orders' energies, with a classical Monte Carlo", "program": "The DFT code and UppASD 6.0.2", "known_error": "On insulators in our tests, it came within a quarter of the measured ordering temperature for 8 of 17, and was mostly too high."}, "notes": ["These values belong to the calculated collinear order, which may well not be the real one, and another order would have others.", "The couplings are from the energies of collinear orders, with the relaxed crystal held. 12 runs were made, in cells of up to 28 atoms. The k-meshes have 30 to 75 points.", "The Curie–Weiss temperature is much rougher than an ordering temperature, and can have the wrong sign where couplings compete.", "A coupling's neighbours are the number of such pairs that an atom of its first site has, on average.", "With the same couplings, quantum spins S would have mean-field and Curie–Weiss temperatures (S + 1)/S times as large as these classical ones.", "For Cr, Mn, Fe and Ni, r²SCAN's couplings are about 1.2 to 2.2 times too strong (judging by Alaei et al., arXiv:2504.15764). Classical spins order too low, which partly hides that in the temperature.", "The remaining notes are on the crystal's structure and ground state.", "r²SCAN can choose the wrong magnetic order, or give one to a crystal that really has none."], "caution": "Some of these results are doubtful; see the notes after them.", "structure": {"cell": {"a": 5.649, "c": 10.729}, "sites": [["Fe", "2a", 0, 0, 0], ["Ga", "2b", 0, 0, 0.5], ["Ga", "2c", 0, 0.5, 0.25], ["Se", "8g", 0.2454, 0.2602, 0.8691]], "relaxed_in": "r²SCAN", "starting_structure": "a calculated one from the Alexandria database"}, "values": {"neel_temperature_K": null, "mean_field_temperature_K": null, "curie_weiss_temperature_K": -30, "model_keeps_the_order": null, "magnon_bandwidth_meV": null, "mean_spins_with_what_they_induce_μB": {"Fe": 4.0}, "chief_couplings": [{"pair": "Fe–Fe", "distance_Å": 5.65, "neighbours": 4, "spins": "half opposed", "J_meV": -1.04}, {"pair": "Fe–Fe", "distance_Å": 6.69, "neighbours": 8, "spins": "half opposed", "J_meV": -0.18}, {"pair": "Fe–Fe", "distance_Å": 7.99, "neighbours": 4, "spins": "opposed", "J_meV": -0.57}]}, "ground_state": {"method": "r²SCAN", "program": "dft", "energy_above_hull_meV_per_atom": 11, "magnetic_order": "antiferromagnetic"}, "notes_on_the_results": {"notes": ["They are fitted to E = −Σ J e·e over pairs of unit vectors, so a positive J favours parallel spins. There are 3 couplings, out to 8.0 Å, which take in those of longer bonds. The fit misses the energies by 0.21 meV per spin, where those energies span 5.2 meV per spin. So large a misfit could hide weak couplings that matter, so the results are rough.", "All of one atom's couplings add up to: Fe +2.27 meV. In such a sum each counts as positive where it favours this order. In the model, parallel spins lie 5.1 meV per spin above this order, with the structure held.", "Cooled in UppASD, the model ends in a spiral or canted state, 0.03 meV per spin below this order. That gain is 2.4% of the cooled state's energy. In that state the Fe–Fe pairs at 6.69 Å that are parallel in this order have a mean cosine of 0.00, and the Fe–Fe pairs at 6.69 Å that are opposed in this order have a mean cosine of −0.16. The gain is under twice what the fit misses its own energies by, so it doesn't show which state is really lower.", "In a classical Monte Carlo (UppASD) the cooled state orders at 2.5 K, against 8.9 K in mean field. Since that state isn't the collinear order that was calculated, neither of its temperatures is given as a value.", "The remaining notes are on the crystal's structure and ground state.", "Another structure of this formula, one from the Materials Project in space group P-42m, lies 7 meV per atom below the crystal.", "Without a U, the gap in r²SCAN of a compound with moments on an open d shell can be several times too narrow."]}, "run_times": {"this_property": ["r²SCAN single point, 10 runs (spin-polarised): from 20 s (14 atoms, 60 k-points) to 2.5 min (28 atoms, 36 k-points) on 16 vCPUs (AMD EPYC), summing to 10 min.", "r²SCAN single point, 2 runs (14 atoms, 75 k-points, spin-polarised): 18 to 29 s each on 4 vCPUs (AMD EPYC).", "UppASD, classical Heisenberg Monte Carlo temperature scan with the model's ground state (2 spins and 16 couplings per cell, supercells of some thousands of spins): 23 s on 16 vCPUs (AMD EPYC).", "Together these used 2.9 vCPU-hours."]}}